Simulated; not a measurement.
{"formula": "Pb3(B3O7)(NO3)", "space_group": "Pnma", "property": "refractive index and optical absorption", "method": {"name": "r²SCAN by independent particles, moved to HSE06's gap, without excitons, local fields, phonons or spin–orbit coupling", "program": "dft", "known_error": "In our tests on 54 crystals with direct gaps over 1.2 eV, it missed the refractive index measured below the gap by 3% on average, while Abbe numbers were about a quarter too high, and absorption near the edge was often only half the measured."}, "notes": ["Local fields, which are strong in a molecule or a molecular ion, would lower the index most along its bonds, and can halve the birefringence. If p, d or f levels of Pb form a band edge, spin–orbit coupling mixes them, which can brighten a weak or forbidden transition, though not one that parity forbids, and can shrink the spread between polarisations.", "The nitrate ion also absorbs light near 4.1 eV, by an excitation within the ion, which a band gap leaves out (in water at 303 nm: Holliman et al., 2017, Sci. Rep. 7, 11105).", "The onsets share the error of HSE06's gap. In our tests on 56 compounds of Tl, Pb or Bi, HSE06 without spin–orbit coupling missed the measured gap by 0.5 eV on average, and was usually too wide.", "The remaining notes are on the crystal's structure and ground state.", "The gap in r²SCAN is typically 20 to 30% too narrow, by our tests.", "With spin–orbit coupling a gap in r²SCAN is usually too narrow, so it needn't be nearer the real one than the gap without."], "caution": "Some of these results are doubtful; see the notes after them.", "values": {"refractive_index_at_long_wavelengths": 1.88, "electronic_permittivity": 3.55, "refractive_index_at_589_nm": 1.92, "refractive_index_at_589_nm_by_polarisation": {"along a": 1.83, "along b": 1.97, "along c": 1.97}, "birefringence_at_long_wavelengths": 0.132, "birefringence_at_589_nm": 0.145, "abbe_number": 31, "onset_of_direct_absorption_at_1_per_μm_eV": 4.64, "onset_above_band_gap_eV": 0.15, "onset_of_direct_absorption_at_10_per_μm_eV": 5.34, "direct_absorption_at_589_nm_per_μm": 0, "efficiency_of_an_ideal_solar_cell_0.5_μm_thick_by_direct_absorption_percent": 0.0}, "structure": {"cell": {"a": 10.392, "b": 7.987, "c": 11.162}, "sites": [["Pb", "4c", 0.2248, 0.25, 0.0387], ["Pb", "8d", 0.0802, 0.5206, 0.768], ["B", "4c", 0.1581, 0.25, 0.3046], ["B", "8d", 0.1243, 0.0982, 0.4969], ["N", "4c", 0.3863, 0.25, 0.5866], ["O", "4c", 0.0512, 0.25, 0.218], ["O", "4c", 0.1055, 0.25, 0.5559], ["O", "4c", 0.2801, 0.25, 0.2377], ["O", "4c", 0.3712, 0.25, 0.6977], ["O", "8d", 0.1038, 0.6137, 0.0308], ["O", "8d", 0.1216, 0.5448, 0.5628], ["O", "8d", 0.1519, 0.0958, 0.3772]], "relaxed_in": "r²SCAN", "starting_structure": "a measured one from the Crystallography Open Database"}, "ground_state": {"method": "r²SCAN", "program": "dft", "energy_above_hull_meV_per_atom": 0, "magnetic_order": "none"}, "notes_on_the_results": {"notes": ["Every transition is moved up by 0.95 eV, which makes the least direct gap 4.51 eV, as in HSE06. That is also its band gap, to within 0.02 eV.", "The transition across r²SCAN's least direct gap, at Γ, is forbidden or nearly so: its Kane energy 2|p|²/m is under 0.01 eV. The first transition at that point whose mean Kane energy is 1 eV or more lies 0.78 eV higher.", "Some polarisation reaches 1 per μm at 4.55 eV, and at 4.68 eV all of them do, a spread of 0.13 eV. By axis, it is first reached at 4.68 eV along a, 4.55 eV along b and 4.63 eV along c. In between, the strongest absorption falls back to 1.1 per μm, at 4.63 eV.", "Up to 12 eV, the mean ε₂, smoothed by 0.1 eV, has peaks of 4.9 at 6.7 eV and 4.7 at 7.9 eV.", "Spin–orbit coupling, which is left out, narrows the least direct gap by 0.21 eV, and may move the onsets by as much.", "The remaining notes are on the crystal's structure and ground state.", "The ground state's band edges weren't searched for again with spin–orbit coupling, so its gap with that may be too wide."]}, "run_times": {"this_property": ["HSE06 single point with band energies (68 atoms, 8 k-points, bands at 4 k-points): 76 s on 32 vCPUs (Intel Xeon).", "r²SCAN single point with independent-particle optics, 2 runs (68 atoms, 24 k-points): 58 s (1 k-point for the optics, 115 empty bands) and 21 min (199 empty bands, k·p interpolation between the k-points) on 16 vCPUs.", "Together these used 6.4 vCPU-hours."]}}